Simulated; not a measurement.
{"formula": "Y3Pt2Zn9", "space_group": "Immm", "property": "plasma frequency and Fermi velocity", "method": {"name": "r²SCAN", "program": "The DFT code and BoltzTraP2 26.3.1", "known_error": "In our tests on 28 metals, its plasma frequencies missed the measured ones by 13% in the median and were mostly too high, most of all in the magnets Fe and FeSn, at 1.7 and 2.6 times the measured."}, "notes": ["BoltzTraP2 interpolated the bands from 7244 irreducible k-points. The sums over the Fermi surface are at 300 K, without spin–orbit coupling. The plasma frequency is Drude's, unscreened. All electrons are taken to have one mean free path λ, which isn't calculated. Correlations that make electrons heavier are left out."], "values": {"plasma_frequency_eV": 3.65, "rms_fermi_velocity_1e5_m_per_s": 4.62, "resistivity_times_mean_free_path_1e-16_ohm_m2": 18.7, "lowest_plasma_frequency_eV": 2.69, "highest_plasma_frequency_eV": 4.74, "resistivity_times_mean_free_path_along_best_axis_1e-16_ohm_m2": 11.7, "resistivity_times_mean_free_path_along_worst_axis_1e-16_ohm_m2": 34.2}, "structure": {"cell": {"a": 4.225, "b": 8.858, "c": 12.977}, "sites": [["Y", "2a", 0, 0, 0], ["Y", "4i", 0, 0, 0.31], ["Pt", "4h", 0, 0.2087, 0.5], ["Zn", "2d", 0.5, 0, 0.5], ["Zn", "8l", 0, 0.2794, 0.1288], ["Zn", "8l", 0, 0.3594, 0.3278]], "relaxed_in": "r²SCAN", "starting_structure": "a calculated one from the Alexandria database"}, "ground_state": {"method": "r²SCAN", "program": "dft", "energy_above_hull_meV_per_atom": 39, "magnetic_order": "none"}, "notes_on_the_results": {"notes": ["The plasma frequency is 4.74 eV along a, 3.22 along b and 2.69 along c, with a root mean square of 3.65. On their own k-mesh, these sums have 0.42 states per eV and atom at the Fermi level.", "The resistivity times λ is 11.7 × 10⁻¹⁶ Ω m² along a, 21.8 along b and 34.2 along c, with a harmonic mean of 18.7."]}, "run_times": {"this_property": ["r²SCAN single point with band energies, 16 runs (14 atoms, 189 k-points): from 12 s (bands at 64 k-points) to 75 s (bands at 1,246 k-points) on 16 vCPUs (AMD EPYC), summing to 12 min.", "BoltzTraP2, band interpolation and Boltzmann transport, 5 runs (14 atoms, 7 bands): from 3 s (64 irreducible k-points) to 37 s (2,493 irreducible k-points) on 4 vCPUs (AMD EPYC), summing to 58 s.", "BoltzTraP2, band interpolation and Boltzmann transport (14 atoms, 7 bands, 7,244 irreducible k-points): 3.6 min on 32 vCPUs (AMD EPYC).", "Together these used 5.2 vCPU-hours."]}}